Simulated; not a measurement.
{"formula": "Sr2AgF6", "space_group": "P-1", "property": "magnetic ground state among collinear orders", "method": {"name": "r²SCAN", "program": "dft", "known_error": "On insulators without a U in our tests, it told rightly whether a magnet has a net moment or is an antiferromagnet in 124 of 135, missed measured ordered moments by 0.4 μB on average, and gave an order to 9 of 22 that really have none. Its competing phases and elements may have used any of our builds. Put on one zero, their energies agreed within 0.13 meV per atom in nine of ten, but about one magnetic run in fifty ended in another state."}, "notes": ["The moments are spins alone, and a site's is that within a sphere whose radius is about 0.4 of its atom's shortest bond.", "A label such as F3 counts that element's sites, in the structure's order."], "caution": "Some of these results are doubtful; see the notes after them.", "values": {"magnetic_order": "antiferromagnetic", "kind_of_order_is_decided_in_this_method": true, "net_moment_μB_per_formula_unit": 0.0, "site_moments_μB": {"Ag": [0.58, -0.58], "F3": [0.11, -0.11], "F2": [0.09, -0.09]}, "list_of_orders": [{"order": "the ground state's order (spins opposed in none of the Ag–Ag pairs at 4.11 Å, none at 5.66 Å, none at 6.70 Å and all at 6.74 Å)", "energy_meV_per_magnetic_atom": -0.5}, {"order": "spins opposed in none of the Ag–Ag pairs at 4.11 Å, all at 5.66 Å, all at 6.70 Å and all at 6.74 Å", "energy_meV_per_magnetic_atom": -0.4}, {"order": "parallel spins", "energy_meV_per_magnetic_atom": 0}, {"order": "spins opposed in half of the Ag–Ag pairs at 4.11 Å, all at 5.66 Å, half at 6.70 Å and none at 6.74 Å", "energy_meV_per_magnetic_atom": 0.3}, {"order": "spins opposed in all of the Ag–Ag pairs at 4.11 Å, none at 5.66 Å, all at 6.70 Å and none at 6.74 Å", "energy_meV_per_magnetic_atom": 0.6}]}, "structure": {"cell": {"a": 4.114, "b": 5.662, "c": 6.735, "alpha": 108.13, "beta": 106.88, "gamma": 95.03}, "sites": [["Ag", "1a", 0, 0, 0], ["Sr", "2i", 0.3312, 0.3316, 0.6682], ["F", "2i", 0.149, 0.4516, 0.3388], ["F", "2i", 0.1936, 0.9481, 0.3156], ["F", "2i", 0.4368, 0.245, 0.0194]], "relaxed_in": "r²SCAN", "starting_structure": "a calculated one from the Alexandria database"}, "ground_state": {"method": "r²SCAN", "program": "dft", "energy_above_hull_meV_per_atom": 47}, "notes_on_the_results": {"notes": ["By their coarse meshes of k-points, the list's energies can be several meV off.", "The crystal's relaxation began in space group Immm with 9 atoms in the primitive cell, and didn't keep that symmetry.", "Another structure of this formula, one built by analogy with a form of Sr₂CuF₆, in space group Cmce, lies 44 meV per atom below the crystal.", "Spins are parallel out to 6.70 Å, and opposed in all of the Ag–Ag pairs at 6.74 Å and in all at 6.80 Å. The spins form alternating (001) layers, 6.0 Å apart.", "This is the lowest state found from 19 collinear starts. The list's distances and energies, per Ag, are from rougher runs with fewer k-points, on one structure close to the final one. With the two compared states relaxed and with the full k-points, this state lies 0.5 meV per Ag below parallel spins. The list leaves out further states.", "Parallel spins end 474 meV per Ag lower from a later start than from their first one, which may come from another structure, other moments or another filling of the orbitals.", "Without a U, the gap in r²SCAN of a compound with moments on an open d shell can be several times too narrow."]}}